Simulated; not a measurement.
{"formula": "YBiTe", "space_group": "I4/mmm", "property": "orbital make-up of the electronic states", "method": {"name": "r²SCAN+rVV10, with Löwdin's projections of the states", "program": "our DFT code", "known_error": "In our tests on 61 crystals, our DFT code and VASP agreed within 0.05 eV on a centre and 1 point on a share nine times in ten, but another choice of orbitals often changes a share by 10 to 60% of itself, and typically moves a centre by 0.1 eV, or by 0.3 for an early metal's d and 0.7 for a metal's p."}, "notes": ["Our DFT code projects the states on free atoms' orbitals, made orthogonal by Löwdin's method, and our own script averages over energy, so counts and shares are approximate.", "A shell's centre is the mean energy of the middle 80% of its filled states, over all its element's atoms, and its marks are the means around their 10% and 90% points. Its count includes its share of the bonds, so a formally empty shell has one too.", "Energies are from the Fermi level, and states are counted down to −17 eV. A shell may have gaps between its marks, so its centre is a mean and needn't be a level. Weight in a distant band can pull a mark far out, and the centre too.", "Densities of states are of both spins, and are converged to about 5%, except beside narrow peaks and in dips. Those at the Fermi level are averaged over about 0.1 eV, so beside a steep edge they take in its tail.", "The rest of the states lies in shells that aren't named, such as most elements' outer s, or in no orbital, as between the atoms. Most metals' empty p shells aren't projected on, so their neighbours' counts and shares take in part of that weight.", "The d shell of Y is wide enough to take in part of the neighbours' states, so its weight in the filled states and at the Fermi level can be too high.", "These states are calculated without spin–orbit coupling, which would split Bi 6p and Te 5p."], "caution": "Some of these results are doubtful; see the notes after them.", "structure": {"cell": {"a": 4.354, "c": 18.766}, "sites": [["Y", "4e", 0, 0, 0.1435], ["Bi", "4c", 0, 0.5, 0], ["Te", "4e", 0, 0, 0.312]], "relaxed_in": "r²SCAN+rVV10", "starting_structure": "a calculated one from the Alexandria database"}, "values": {"filled_shells": {"Y 4d": {"electrons_per_atom": 1.9, "centre_eV": null, "lower_mark_eV": null, "upper_mark_eV": -0.8}, "Bi 6s": {"electrons_per_atom": 1.8, "centre_eV": -10.93, "lower_mark_eV": -13.0, "upper_mark_eV": -6.0}, "Bi 6p": {"electrons_per_atom": 3.4, "centre_eV": -2.76, "lower_mark_eV": null, "upper_mark_eV": -0.7}, "Te 5s": {"electrons_per_atom": 1.7, "centre_eV": -11.05, "lower_mark_eV": -11.6, "upper_mark_eV": -10.1}, "Te 5p": {"electrons_per_atom": 4.6, "centre_eV": -2.67, "lower_mark_eV": -4.3, "upper_mark_eV": -1.1}}, "states_at_the_fermi_level_per_eV_per_atom": 0.11, "mean_states_per_eV_per_atom_in_ranges_from_the_fermi_level": {"−1.5 to 0 eV": 0.55, "−0.3 to 0 eV": 0.18, "0 to 0.3 eV": 0.08, "0 to 1.5 eV": 0.16}, "shares_at_the_fermi_level_percent": {"Bi 6p": 58, "Y 4d": 17, "Te 5p": 16, "Bi 6s": 6, "the rest": 3}, "states_at_the_fermi_level_per_eV_per_atom_of_its_element": {"Y 4d": 0.056, "Bi 6s": 0.019, "Bi 6p": 0.2, "Te 5s": 0.0, "Te 5p": 0.055}}, "ground_state": {"method": "r²SCAN+rVV10", "program": "our DFT code", "energy_above_hull_meV_per_atom": 11, "magnetic_order": "none"}, "notes_on_the_results": {"notes": ["Part of Y 4d lies far down, among the s bands, which pull its lower mark down to −9.0 eV, and can pull its centre too, which comes out at −2.75 eV, so neither is given as a value.", "Part of Bi 6p lies far down, among the s bands, which pull its lower mark down to −7.0 eV, so that isn't given as a value.", "Averaged over about 0.1 eV, the curve that gives the ranges' means has 0.027 at its own Fermi level, so the figures at the Fermi level depend much on how the states are smeared and sampled.", "Within 1.5 eV of the Fermi level the density of states, per eV and atom and averaged over about 0.1 eV, is highest (1.01) at −1.35 eV. Within 1.5 eV of the Fermi level it is lowest (0.027) at the Fermi level.", "The remaining notes are on the crystal's structure and ground state.", "The crystal lies 11 meV per atom above another structure of this formula, one from Alexandria in space group P4/nmm."]}, "run_times": {"this_property": ["Our DFT code, r²SCAN+rVV10 single point with density of states (6 atoms, 9×9×9 k-mesh, 16×16×16 k-mesh for the density of states): 20 s on 16 vCPUs (AMD EPYC)."]}}